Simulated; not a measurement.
{"formula": "La2NpPuN6", "space_group": "P2_1/c", "property": "magnetic ordering temperature, exchange couplings and magnons", "method": {"name": "r²SCAN fit to collinear orders' energies, with a classical Monte Carlo", "program": "The DFT code and UppASD 6.0.2", "known_error": "Our tests had too few crystals with such spins to give its error."}, "notes": ["These values belong to the calculated collinear order, which may well not be the real one, and another order would have others.", "Because of the f moments of Np and Pu, none of the figures below is given as a value.", "The couplings are from the energies of collinear orders, with the relaxed crystal held. 24 runs were made, in cells of up to 40 atoms. The k-meshes have 32 to 75 points.", "The Curie–Weiss temperature is much rougher than an ordering temperature, and can have the wrong sign where couplings compete.", "The remaining notes are on the crystal's structure and ground state.", "A partly filled 5f shell has several states in r²SCAN, and a calculation can end in one that is up to 0.1 eV per atom above the lowest, with another gap and another ranking of the magnetic orders.", "The ground state's moments on neptunium and plutonium are the spins alone, without the orbital moments that spin–orbit coupling brings. The real moments on neptunium and plutonium, and their order, may be quite different, or they may vanish.", "r²SCAN puts the filled 5f levels of neptunium and plutonium too high and the empty ones too low, so the real gap may be much wider than r²SCAN's.", "The ground state's two gaps alone don't show whether spin–orbit coupling has inverted the bands.", "With spin–orbit coupling a gap in r²SCAN is usually too narrow, unless the bands are inverted, so it needn't be nearer the real one than the gap without.", "r²SCAN can choose the wrong magnetic order, or give one to a crystal that really has none."], "caution": "The crystal's structure or ground state is in some doubt; see the notes after the results.", "structure": {"cell": {"a": 5.876, "b": 6.05, "c": 10.206, "beta": 123.99}, "sites": [["La", "4e", 0.2612, 0.0462, 0.7556], ["Np", "2a", 0, 0, 0], ["Pu", "2d", 0.5, 0, 0.5], ["N", "4e", 0.1407, 0.0263, 0.2338], ["N", "4e", 0.2889, 0.6847, 0.0482], ["N", "4e", 0.3245, 0.1946, 0.0425]], "relaxed_in": "r²SCAN", "starting_structure": "a calculated one from the Alexandria database"}, "values": {"neel_temperature_K": null}, "ground_state": {"method": "r²SCAN", "program": "dft", "energy_above_hull_meV_per_atom": 13, "magnetic_order": "antiferromagnetic", "kind_of_order_is_decided_in_this_method": false}, "notes_on_the_results": {"notes": ["They are fitted to E = −Σ J e·e over pairs of unit vectors, so a positive J favours parallel spins. There are 16 couplings, out to 8.5 Å, which take in those of longer bonds. The fit has no separate term for 5 bonds within that reach, the shortest at 7.31 Å, so their couplings are either missing or taken in by others. The fit misses the energies by 0.01 meV per spin, where those energies span 16 meV per spin. The spins are Np 1.0 and Pu 2.0 μB, by the orders' net moments. Spin–orbit coupling is left out, and the functional describes the f moments of Np and Pu badly, so what follows may be far from the truth.", "The chief couplings in meV, each with the first atom's number of such neighbours and how their spins lie: Np–Pu −3.88 (2 at 4.22 Å, opposed), −3.18 (2 at 4.22 Å, opposed), +1.03 (2 at 4.22 Å, parallel), −0.03 (2 at 7.17 Å, parallel), −0.04 (2 at 7.38 Å, parallel); Np–Np −0.22 (2 at 5.88 Å, parallel), −0.05 (4 at 5.93 Å, opposed), +0.09 (4 at 6.02 Å, opposed), +0.03 (2 at 6.05 Å, parallel), +1.01 (2 at 8.43 Å, parallel), +0.31 (2 at 8.46 Å, parallel); Pu–Pu +0.45 (2 at 5.88 Å, parallel), +0.08 (4 at 5.93 Å, opposed), +0.63 (4 at 6.02 Å, opposed), +0.45 (2 at 6.05 Å, parallel), +0.19 (2 at 8.43 Å, parallel).", "All of one atom's couplings add up to: Np +18.1, Pu +15.3 meV. In such a sum each counts as positive where it favours this order. In the model, parallel spins lie 13 meV per spin above this order, with the structure held.", "In the model this order is stable against every small turn, so no spiral, canting or other order lies lower.", "In a classical Monte Carlo (UppASD) it orders at 42 K, against 65 K in mean field. The Curie–Weiss temperature is −20 K for these classical spins.", "Magnons, by UppASD's linear spin-wave theory without anisotropy: their band is 43 meV wide, and long waves travel at 3.1 km/s in the fastest direction and 1.2 in the slowest.", "With the same couplings, quantum spins that all had one S would have mean-field and Curie–Weiss temperatures (S + 1)/S times as large as these classical ones. But the model's moments differ in size, and if the real spins do too, no such factor holds.", "The remaining notes are on the crystal's structure and ground state.", "The magnetic order is undecided, since the lowest states are too close to rank with confidence.", "The gap depends on the order: in r²SCAN and on the same k-points, another state, with a net moment of 1.0 μB per formula unit, has a gap that is 0.18 eV narrower."]}, "run_times": {"this_property": ["r²SCAN single point, 24 runs (spin-polarised): from 75 s (20 atoms, 75 k-points) to 13 min (40 atoms, 32 k-points) on 16 vCPUs, summing to 1.7 h.", "UppASD, classical Heisenberg Monte Carlo temperature scan with the model's ground state and spin waves (4 spins and 50 couplings per cell, supercells of some thousands of spins): 21 s on 16 vCPUs (AMD EPYC).", "Together these used 27 vCPU-hours."]}}